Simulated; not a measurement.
{"formula": "Rb2MnSiS4", "space_group": "Fddd", "property": "magnetic ordering temperature, exchange couplings and magnons", "method": {"name": "r²SCAN+rVV10 fit to collinear orders' energies, with a classical Monte Carlo", "program": "The DFT code and UppASD 6.0.2", "known_error": "On insulators in our tests, it came within a quarter of the measured ordering temperature for 8 of 17, and was mostly too high."}, "notes": ["These values belong to the calculated collinear order, which may well not be the real one, and another order would have others.", "The couplings are from the energies of collinear orders, with the relaxed crystal held. 11 runs were made, in cells of up to 32 atoms. The k-meshes have 10 to 20 points.", "The model leaves out anisotropy, which can hold a collinear order against a small gain.", "The Curie–Weiss temperature is much rougher than an ordering temperature, and can have the wrong sign where couplings compete.", "A coupling's neighbours are the number of such pairs that an atom of its first site has, on average.", "With the same couplings, quantum spins S would have mean-field and Curie–Weiss temperatures (S + 1)/S times as large as these classical ones.", "For Cr, Mn, Fe and Ni, r²SCAN's couplings are about 1.2 to 2.2 times too strong (judging by Alaei et al., arXiv:2504.15764). Classical spins order too low, which partly hides that in the temperature.", "The remaining notes are on the crystal's structure and ground state.", "Without a U, the gap in r²SCAN+rVV10 of a compound with moments on an open d shell can be several times too narrow.", "r²SCAN+rVV10 can choose the wrong magnetic order, or give one to a crystal that really has none."], "caution": "Some of these results are doubtful; see the notes after them.", "structure": {"origin_choice": 2, "cell": {"a": 5.865, "b": 13.186, "c": 22.777}, "sites": [["Rb", "16g", 0.125, 0.125, 0.4447], ["Mn", "8a", 0.125, 0.125, 0.125], ["Si", "8b", 0.125, 0.125, 0.625], ["S", "32h", 0.0901, 0.2821, 0.9284]], "relaxed_in": "r²SCAN+rVV10", "starting_structure": "a calculated one, made by putting other elements into a structure from the Materials Project or the Crystallography Open Database and relaxing it with the learned potential PET-OMat"}, "values": {"neel_temperature_K": null, "mean_field_temperature_K": 32, "curie_weiss_temperature_K": -34, "model_keeps_the_order": false, "magnon_bandwidth_meV": null, "mean_spins_with_what_they_induce_μB": {"Mn": 5.0}, "chief_couplings": [{"pair": "Mn–Mn", "distance_Å": 5.87, "neighbours": 2, "spins": "opposed", "J_meV": -4.12}, {"pair": "Mn–Mn", "distance_Å": 6.74, "neighbours": 4, "spins": "25% opposed", "J_meV": -0.01}, {"pair": "Mn–Mn", "distance_Å": 7.22, "neighbours": 4, "spins": "half opposed", "J_meV": -0.08}, {"pair": "Mn–Mn", "distance_Å": 7.91, "neighbours": 4, "spins": "75% opposed", "J_meV": -0.03}]}, "ground_state": {"method": "r²SCAN+rVV10", "program": "dft", "energy_above_hull_meV_per_atom": 1, "magnetic_order": "antiferromagnetic"}, "notes_on_the_results": {"notes": ["They are fitted to E = −Σ J e·e over pairs of unit vectors, so a positive J favours parallel spins. There are 4 couplings, out to 7.9 Å, which take in those of longer bonds. The fit misses the energies by 0.00 meV per spin, where those energies span 8.5 meV per spin.", "All of one atom's couplings add up to: Mn +8.29 meV. In such a sum each counts as positive where it favours this order. In the model, parallel spins lie 8.5 meV per spin above this order, with the structure held.", "Cooled in UppASD, the model ends in a spiral or canted state, 0.01 meV per spin below this order. That gain is 0.2% of the cooled state's energy. In that state the Mn–Mn pairs at 7.22 Å that are opposed in this order have a mean cosine of 0.00, and the Mn–Mn pairs at 7.22 Å that are parallel in this order have a mean cosine of 0.00.", "In a classical Monte Carlo (UppASD) the cooled state orders at 3.1 K, against 32 K in mean field. Since that state isn't the collinear order that was calculated, only the mean-field figure, which is nearly the same for both, is given as a value. Its couplings of over a twentieth of the strongest join the spins only into chains. The Monte Carlo's figure then rests on what little holds the order together, and on the shape of the sample that was simulated, so it isn't given as a value. Whether and where the real crystal orders would also depend on quantum fluctuations and on the anisotropy, which is left out."]}, "run_times": {"this_property": ["r²SCAN+rVV10 single point, 9 runs (32 atoms, spin-polarised): from 9 s (10 k-points) to 26 s (12 k-points) on 16 vCPUs (Intel Xeon), summing to 2.2 min.", "r²SCAN+rVV10 single point, 2 runs (16 atoms, 20 k-points, spin-polarised): 17 to 31 s each on 4 vCPUs (Intel Xeon).", "UppASD, classical Heisenberg Monte Carlo temperature scan with the model's ground state and spin waves (4 spins and 28 couplings per cell, supercells of some thousands of spins): 21 s on 16 vCPUs (Intel Xeon).", "Together these used 45 vCPU-minutes."]}}